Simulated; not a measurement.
{"property": "capture of carriers at a defect's level", "host": "crystalline InGaZnO₄, with Ga and Zn ordered in rows", "formula": "InGaZnO4", "space_group": "P2/m", "defect": "Si on a site of Ga next to a vacancy of In", "symbol": "Si_Ga–v_In", "level": "(+2/+1)", "lies_on": "site 2 of In's 2 kinds (6 O at a mean 2.19 Å in the crystal)", "series": ["Capture at the levels of Si_Ga–v_In in crystalline InGaZnO₄, with Ga and Zn ordered in rows", "Capture at the (+2/+1) level of Si_Ga in crystalline InGaZnO₄, with Ga and Zn ordered in rows, alone and with a neighbouring defect", "Capture at the (+2/+1) level of v_In in crystalline InGaZnO₄, with Ga and Zn ordered in rows, alone and with a neighbouring defect"], "method": "Every value is calculated by DFT, and not measured, in our plane-wave PAW DFT code. Each is under its method's name: the screened hybrid HSE06; DD-r²SCAN, which is r²SCAN with a share of 1/ε∞ = 0.247 of unscreened exact exchange; the middle-range hybrid HISS; or plain r²SCAN, whose gap is too narrow. The cell has 168 sites, on r²SCAN's lattice, with one mean-value k-point and smooth cutoffs centred on 510 eV (HSE06 and HISS) and 540 eV (DD-r²SCAN and r²SCAN). Each charge's start came from a search of many sites, shapes and spins in r²SCAN and HSE06, on an earlier build. HSE06 relaxed those starts. To find two states that a downhill path joins, one charge's structure is then given the other charge and relaxed. Each method relaxed both states at those spins, and followed each along the line through the minima, with closed shells kept unpolarised. Lower electronic states were searched for at both minima's structures, and not at the other points. The points take a looser SCF tolerance than the default, which moved a test's energy by under 0.2 meV. Where the carrier leaves its orbital on the defect, the difference of the two curves is extended as a straight line. Levels have Kumagai and Oba's correction (Phys. Rev. B 89, 195205), and count from that method's own band edges. The ions beyond the cell are added, as a second vibration that a point charge displaces, to the relaxation energies, Huang–Rhys factors, light, barriers and cross-sections. Cross-sections follow Alkauskas, Yan and Van de Walle (Phys. Rev. B 90, 075202), on each method's anharmonic curves. All take HSE06's electron–phonon coupling with the bands within 26 meV of the edge, uncorrected for the cell's charge, and a point charge's Sommerfeld factor at HSE06's harmonic mean mass. That analysis is by our own code. There is no spin–orbit coupling, dispersion term, vibrational entropy or narrowing of the gap by vibrations.", "lab_check": {"result": "This kind missed most of the marks that were set before it was compared with measurements. Only its levels passed. The figures are HSE06's, mostly for Si, Ge and GaN, and no gate oxide or silicon nitride was checked.", "levels": "Passed in HSE06 and DD-r²SCAN, and missed in the other two. 55 of 57 were found, and missed by 0.13 eV on average (10% of the gap), and by up to 0.67. DD-r²SCAN's missed by 0.13, HISS's by 0.18 and r²SCAN's by 0.28. Differences within a host missed by 0.14 eV, which is 90% of their mean size, though those over 0.2 eV had the right sign in 93% of pairs. The only three in oxides (Ga₂O₃ and ZnO) were all about 0.4 eV too shallow (34 to 71% of their depth). HSE06's gaps of GaN and AlN are 8% too narrow, and the other hybrids' 5 to 16% too wide. Oxides' gaps may be further off.", "relaxation_energies": "Missed. 20 were too large by 0.17 eV on average (53% of the measured mean), as an offset and not a factor, and the other hybrids' were larger still. In GaN about 0.07 eV of that comes from how the measured ones are defined. Changes within a host were good to 28%, and those over 0.1 eV had the right sign in 96% of pairs. Ten phonon energies were 37% too low, largely as they leave out the ions beyond the cell.", "light": "Missed. All 16 energies were too low, by 0.45 eV on average (17%; DD-r²SCAN's missed by 12% and HISS's by 11%) and by up to 1.3 in ZnO, though changes over 0.2 eV within a host all had the right sign. Ten widths in GaN were within 11% on average, but their order was unreliable.", "cross_sections": "Missed badly. 30 of 44 got a value. The 16 that release under three times their relaxation energy were off by a median factor of 10, and by up to 10⁵. The other 14 were off by a median factor of about 6,000, and by up to 10¹⁰ or more, nearly all too low, as were all 7 at attractive centres.", "barriers": "Missed. The cross-sections' own had a value for only 11, which missed by 0.02 eV on average, or as much as their size. Of the 16 classical barriers on the curves, 8 were under 0.1 eV, and the rest were 0.12 to 2.3 eV. So a high barrier or a small cross-section here doesn't show that the real capture is slow."}, "known_error": "A random sample, of 69 levels of 25 defects, was repeated in HSE06 in a cell about twice as large, at one k-point. In gaps over 2 eV the levels moved by 0.3% of the gap on average, the relaxation energies by 1.5% of their mean and the barriers by 5% of theirs. In narrower gaps those were 1.3%, 7% and 27%, the last mostly in a few cases. Cross-sections typically moved under twofold, but at worst by over 10⁵ (in Ge). By the later, fuller set of those repeats, about one in nine distances between the minima, and one in seven Huang–Rhys factors, moved by 10% or more. Searching 26 crossings in all coordinates changed their barriers by about 20% of their mean, and lowered 5 by over 0.1 eV. In a small cell, VASP's HSE06 repeated 172 sums of the two relaxation energies to 0.3% of their mean in the wider gaps, and to 0.5% in the narrower. In one more it ended in another electronic state, and was 55% higher. A barrier that rests on an extended curve is rough. Searching 61 defects again, with three times the random moves, found a lower state at 7 of their 183 stable charges (4%).", "definitions": "Q is the mass-weighted distance along the straight line from the higher charge's minimum (x = 0) to the lower's (x = 1). A charge's relaxation energy is its energy at the other's structure above its own minimum. Its phonon energy is from the cell's curvature along Q about that minimum, and its Huang–Rhys factor counts the phonons in its relaxation. A barrier on the curves is the least classical energy at which the two states meet, with the carrier at its band's edge. Tunnelling or a crossing off the line can make a real activation energy far lower, and a repulsive centre's field adds to it. Marcus's is (released − λ)²/4λ, for the mean relaxation energy λ, where the two are within twofold. A capture is inverted if it releases more than the final charge's relaxation energy. Light's energies are vertical ones, between the level and that band's edge. They're given where they lie in the gap and both charges keep the carrier on the defect, and don't show that it glows. A width is at half height, for a Gaussian. It takes one vibration along the line for all those in the cell, and so is narrower than they would give wherever soft and stiff ones both take part. A cross-section is for direct capture by many phonons alone, into one final structure, and is the coefficient over √(3kT/m), with the density-of-states mass. It leaves out capture through excited or hydrogen-like states, other vibrations, Auger capture and light, so a real one can be far larger. The carrier is taken to be in its band, though many oxides trap holes by themselves. A host's atom between the sites, with an empty site beside it, has sometimes just swung aside by about 1 Å, with its bonds whole. A small v is a vacancy.", "notes_with_values_in_HSE06_unless_they_name_another_method": ["Some of these results are doubtful; see the notes after them."], "band_gap_eV": {"HSE06": 3.02, "DD-r²SCAN": 4.08, "HISS": 4.04, "r²SCAN": 1.79}, "level_above_valence_band_eV": {"HSE06": 0.53, "DD-r²SCAN": 1.2, "HISS": 1.12, "r²SCAN": 0.13}, "distance_between_the_minima_u½Å": {"HSE06": 3.01, "DD-r²SCAN": 3.09, "HISS": 3.15, "r²SCAN": 5.7}, "longest_move_of_an_atom_Å": {"HSE06": 0.19, "DD-r²SCAN": 0.2, "HISS": 0.21, "r²SCAN": 1.04}, "part_of_each_relaxation_energy_from_ions_beyond_the_cell_eV": 0.26, "states": [{"charge": 2, "net_spin_μB": 2, "structure_in_HSE06": "One O lies between the sites, with 1 O at 1.30 Å and 1 In at 2.21 Å. One Si lies 0.33 Å from a 5-fold site of Ga, with 4 O at 1.63 to 1.68 Å. A 4-fold site of O is empty, 1.95 Å from the O and 5.45 Å from the Si. A 6-fold site of In is empty, 1.56 Å from the O and 3.36 Å from the Si. The two empty sites are 2.21 Å apart. Those two atoms are 3.96 Å apart. Of the host's other atoms, these have drawn together: In–O from 3.38 to 2.35 Å. Of the host's other atoms, these have drawn apart: In–O from 2.17 to 2.86 Å.", "relaxation_is_a_rough_one_from_an_extended_curve_in": "HSE06 and r²SCAN", "relaxation_energy_eV": {"HSE06": 1.04, "DD-r²SCAN": 1.18, "HISS": 1.28, "r²SCAN": 0.96}, "phonon_energy_meV": {"HSE06": 27, "DD-r²SCAN": 28, "HISS": 28, "r²SCAN": 39}, "Huang_Rhys_factor": {"HSE06": 33.0, "DD-r²SCAN": 37.0, "HISS": 40.0, "r²SCAN": 21.0}}, {"charge": 1, "net_spin_μB": 1, "structure_in_HSE06": "One O lies between the sites, with 1 O at 1.30 Å and 1 In at 2.21 Å. One Si lies 0.31 Å from a 5-fold site of Ga, with 4 O at 1.62 to 1.68 Å. A 4-fold site of O is empty, 1.95 Å from the O and 5.46 Å from the Si. A 6-fold site of In is empty, 1.56 Å from the O and 3.37 Å from the Si. The two empty sites are 2.21 Å apart. Those two atoms are 3.97 Å apart. Of the host's other atoms, these have drawn together: In–O from 3.38 to 2.34 Å. Of the host's other atoms, these have drawn apart: In–O from 2.17 to 2.86 Å.", "relaxation_energy_eV": {"HSE06": 1.22, "DD-r²SCAN": 1.29, "HISS": 1.37, "r²SCAN": 1.56}, "phonon_energy_meV": {"HSE06": 32, "DD-r²SCAN": 32, "HISS": 33, "r²SCAN": 48}, "Huang_Rhys_factor": {"HSE06": 34.0, "DD-r²SCAN": 36.0, "HISS": 38.0, "r²SCAN": 31.0}}], "electron_capture": {"reaction": "Si_Ga–v_In(+2) + e⁻ → Si_Ga–v_In(+1)", "centre": "attractive", "energy_released_eV": {"HSE06": 2.49, "DD-r²SCAN": 2.89, "HISS": 2.92, "r²SCAN": 1.66}, "barrier_rests_on_an_extended_curve_in": "HSE06 and DD-r²SCAN", "barrier_on_the_curves_eV": {"r²SCAN": 0.01}, "Marcus's_barrier_eV": {"HSE06": 0.41, "DD-r²SCAN": 0.55, "HISS": 0.48, "r²SCAN": 0.03}, "emitted_light_eV": {"HSE06": 1.27, "DD-r²SCAN": 1.59, "HISS": 1.55, "r²SCAN": 0.1}, "its_width_at_0_K_eV": {"HSE06": 0.51, "DD-r²SCAN": 0.52, "HISS": 0.53}, "absorbed_light_that_frees_the_carrier_eV": {"DD-r²SCAN": 4.07}, "doubts_on_the_cross_section": "An attractive centre often captures much faster through its hydrogen-like states.", "direct_multiphonon_cross_section_at_300_K_cm²": {"HSE06": 1e-18, "DD-r²SCAN": 1.9e-20, "HISS": 5.4e-20}, "its_range_among_the_hybrids_in_decades": 1.7, "in_HSE06": {"coupling_eV_per_u½Å": 0.018, "coupling_taken_at": "Si_Ga–v_In(+2)", "Sommerfeld_factor_at_300_K": 14.0, "coefficient_at_300_K_cm³_per_s": 2.4e-11, "cross_section_cm²": {"150 K": 1e-19, "450 K": 6e-18}, "its_activation_energy_near_300_K_eV": 0.11}}, "hole_capture": {"reaction": "Si_Ga–v_In(+1) + h⁺ → Si_Ga–v_In(+2)", "centre": "repulsive", "energy_released_eV": {"HSE06": 0.53, "DD-r²SCAN": 1.2, "HISS": 1.12, "r²SCAN": 0.13}, "barrier_rests_on_an_extended_curve_in": "HSE06 and r²SCAN", "barrier_on_the_curves_eV": {"HSE06": 0.07, "DD-r²SCAN": 0.0, "HISS": 0.01}, "Marcus's_barrier_eV": {"HSE06": 0.08, "DD-r²SCAN": 0.0, "HISS": 0.01, "r²SCAN": 0.25}, "absorbed_light_that_frees_the_carrier_eV": {"HSE06": 1.75, "DD-r²SCAN": 2.49, "HISS": 2.49, "r²SCAN": 1.69}, "direct_multiphonon_cross_section_at_300_K_cm²": {"HSE06": 1.3e-19, "DD-r²SCAN": 2.1e-18, "HISS": 1.6e-18}, "its_range_among_the_hybrids_in_decades": 1.2, "in_HSE06": {"coupling_eV_per_u½Å": 0.01, "coupling_taken_at": "Si_Ga–v_In(+2)", "Sommerfeld_factor_at_300_K": 0.00055, "coefficient_at_300_K_cm³_per_s": 1e-12, "cross_section_cm²": {"150 K": 5.2e-21, "450 K": 5.9e-19}, "its_activation_energy_near_300_K_eV": 0.11}}, "agreement_between_methods": {"the_level_lies": {"in the gap's lower half": "HSE06, DD-r²SCAN, HISS and r²SCAN"}, "the_lower_barrier_on_the_curves_is": {"the hole's": "HSE06, DD-r²SCAN and HISS", "the electron's": "r²SCAN"}, "the_electron's_capture_is": {"inverted": "HSE06, DD-r²SCAN, HISS and r²SCAN"}, "the_hole's_capture_is": {"not inverted": "HSE06, HISS and r²SCAN", "inverted": "DD-r²SCAN"}, "range_of_λ_among_the_hybrids_as_percent_of_its_mean": 16}, "atoms_in_HSE06": {"orbital_that_takes_the_carrier": "By Löwdin's projections at x = 0.5 and one k-point, which can make like atoms differ, it has 81% on O8 (mostly p), and 4% on the half of the atoms that is furthest from the defect.", "bonds_and_near_distances_that_change_most_Å_from_+2_to_+1": ["O12–Zn1 2.179 → 2.374", "O8–In4 2.224 → 2.053", "In3–O8 2.213 → 2.049", "Zn1–O8 2.029 → 1.893", "O9–O3 3.567 → 3.657", "O9–O10 4.917 → 4.996", "O11–Ga2 2.171 → 2.098", "Zn2–O13 2.338 → 2.406", "O8–O10 3.725 → 3.771"], "columns": "atom | place at x = 0, in Å from the defect's middle | move to x = 1, in Å | moments at x = 0 and 1, in μB | Bader charges likewise", "nearest_atoms": ["O1 | -0.62 -0.93 0.02 | 0.00 0.01 0.00 | 0.51 0.52 | -0.32 -0.31", "Si1 | 0.23 2.24 -2.21 | -0.01 0.01 -0.02 | 0.00 0.00 | 3.29 3.29", "O2 | -1.54 -0.31 -0.65 | 0.00 0.01 0.00 | 0.41 0.40 | -0.43 -0.44", "O3 | 0.21 2.34 -0.58 | -0.02 0.04 -0.03 | 0.01 0.00 | -1.51 -1.52", "O4 | 1.59 3.02 -2.67 | -0.01 -0.01 -0.05 | 0.00 0.00 | -1.53 -1.53", "O5 | 0.28 0.63 -2.63 | 0.00 0.00 -0.01 | 0.00 0.00 | -1.51 -1.51", "O6 | -1.18 3.03 -2.68 | -0.01 0.00 -0.04 | 0.00 0.00 | -1.52 -1.52", "In1 | -1.57 -2.74 0.85 | 0.00 0.01 0.00 | 0.01 0.01 | 1.97 1.96", "Ga1 | 0.17 -1.60 3.88 | 0.01 0.01 0.00 | 0.00 0.00 | 1.95 1.95", "O7 | -1.26 -2.48 3.16 | 0.01 0.01 -0.01 | 0.00 0.00 | -1.33 -1.33", "O8 | 2.02 1.34 1.68 | 0.03 0.01 -0.05 | 0.88 0.00 | -0.73 -1.28", "In2 | 1.97 -2.56 0.30 | 0.00 0.01 -0.01 | 0.00 0.00 | 1.95 1.94", "O9 | 2.06 -0.70 -0.67 | 0.04 -0.03 -0.04 | 0.01 0.00 | -1.28 -1.29", "O10 | -1.71 1.34 1.74 | -0.02 0.00 0.01 | 0.00 0.00 | -1.31 -1.31", "In3 | 1.85 3.21 0.50 | 0.01 -0.09 0.10 | 0.01 0.00 | 2.00 1.99", "In4 | 3.53 0.28 0.43 | -0.08 0.05 0.09 | 0.01 0.00 | 1.99 1.98", "Zn1 | 1.84 1.23 3.69 | 0.04 0.02 -0.19 | 0.02 0.00 | 1.38 1.36", "O11 | 3.56 0.30 3.94 | 0.02 -0.01 0.04 | 0.01 0.00 | -1.32 -1.33", "O12 | 1.92 1.27 5.87 | 0.01 0.01 0.01 | 0.00 0.00 | -1.33 -1.34", "Zn2 | 5.19 -0.61 -2.47 | -0.02 0.01 0.05 | 0.00 0.00 | 1.36 1.36", "Ga2 | 3.55 0.29 6.11 | 0.00 0.01 -0.04 | 0.00 0.00 | 1.99 1.99", "O13 | 5.08 -0.65 -4.80 | 0.00 0.00 -0.02 | 0.00 0.00 | -1.34 -1.34"]}, "curves_in_HSE06": {"columns": "x | Q in u½Å | the cell's energy in eV above its own minimum, of Si_Ga–v_In(+2) | of Si_Ga–v_In(+1). Brackets mark a point that the curve leaves out, as one charge's electrons are changing their state there or before it, and a dash one that wasn't obtained.", "points": ["-1.87 | -5.63 | 2.609 | –", "-1.37 | -4.11 | 1.398 | –", "-0.89 | -2.66 | 0.594 | (2.865)", "-0.42 | -1.27 | 0.136 | 1.833", "0.00 | 0.00 | 0.000 | 0.958", "0.25 | 0.75 | 0.049 | 0.557", "0.50 | 1.50 | 0.198 | 0.256", "0.75 | 2.26 | 0.438 | 0.066", "1.00 | 3.01 | (0.692) | 0.000", "1.37 | 4.11 | (0.964) | 0.156", "1.71 | 5.15 | – | 0.620", "2.05 | 6.17 | – | 1.422", "2.39 | 7.19 | – | 2.626"]}, "host_crystal": {"primitive_cell_Å": ["6.6346 0.0248 0.0275", "-1.6479 2.8543 0.0000", "1.6985 0.9806 8.6074"], "supercell_matrix": [[-2, -3, 1], [0, 3, -1], [-1, -3, -1]], "nearest_image_Å": 13.2, "means_over_directions_in_r²SCAN": {"optical_permittivity": 4.05, "static_permittivity": 11.9, "mean_longitudinal_optical_phonon_meV": 70}, "masses_of_one_band_and_valley_in_HSE06": {"electron": {"density_of_states": 0.25, "harmonic_mean": 0.25}, "hole": {"density_of_states": 2.1, "harmonic_mean": 1.7}}}, "notes_on_the_results": {"notes_with_values_in_HSE06_unless_they_name_another_method": ["The search for starts, in HSE06 or r²SCAN, met a state well under its own lowest Si_Ga–v_In(+2), at this charge or another, in which the host had rearranged further or another defect had formed. That state wasn't taken as a start.", "The search for starts, in HSE06 or r²SCAN, met a state a little under its own lowest Si_Ga–v_In(+1), at this charge or another, in which the host had rearranged further or another defect had formed. That state wasn't taken as a start.", "In r²SCAN an atom ended over 0.25 Å from its start, so the values are for another structure than HSE06's.", "In r²SCAN a curve has a hump between the minima, so the straight line is a poor path, and its barriers, phonon energies and cross-sections may be far off."]}, "run_times": ["HSE06 relaxation and search for lower electronic states in our DFT code, 3 runs (167 atoms): 32 to 36 s each on one H100.", "HSE06 in our DFT code: both charges' relaxations, the points of both curves, and the searches for lower electronic states (167 atoms): 285 s on one H100.", "HSE06 relaxation of the perfect supercell, and band edges in the primitive cell, in our DFT code (168 atoms): 20 s on one H200.", "HSE06 electron–phonon couplings with the band edges in our DFT code (167 atoms): 219 s on one H100.", "DD-r²SCAN in our DFT code: both charges' relaxations, the points of both curves, and the searches for lower electronic states (167 atoms): 361 s on one H100.", "DD-r²SCAN relaxation of the perfect supercell, and band edges in the primitive cell, in our DFT code (168 atoms): 27 s on one H200.", "HISS in our DFT code: both charges' relaxations, the points of both curves, and the searches for lower electronic states (167 atoms): 439 s on one H100.", "HISS relaxation of the perfect supercell, and band edges in the primitive cell, in our DFT code (168 atoms): 41 s on one H200.", "r²SCAN in our DFT code: both charges' relaxations, the points of both curves, and the searches for lower electronic states (167 atoms): 2,261 s on 32 vCPUs (Intel Xeon 6975P-C).", "r²SCAN relaxation of the perfect supercell, and band edges in the primitive cell, in our DFT code (168 atoms): 18 s on 32 vCPUs (AMD EPYC)."]}